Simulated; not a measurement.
{"formula": "C20H28AuS6", "space_group": "P-1", "property": "plasma frequency and Fermi velocity", "method": {"name": "r²SCAN+rVV10", "program": "The DFT code and BoltzTraP2 26.3.1", "known_error": "In our tests on 28 metals, its plasma frequencies missed the measured ones by 13% in the median and were mostly too high, most of all in the magnets Fe and FeSn, at 1.7 and 2.6 times the measured."}, "notes": ["BoltzTraP2 interpolated the bands from 562 irreducible k-points. The sums over the Fermi surface are at 300 K, without spin–orbit coupling. The plasma frequency is Drude's, unscreened. All electrons are taken to have one mean free path λ, which isn't calculated. Correlations that make electrons heavier are left out."], "caution": "Some of these results are doubtful; see the notes after them.", "structure": {"cell": {"a": 5.742, "b": 8.09, "c": 12.168, "alpha": 96.59, "beta": 98.63, "gamma": 98.14}, "sites": [["Au", "1a", 0, 0, 0], ["C", "2i", 0.0246, 0.4983, 0.283], ["C", "2i", 0.0704, 0.3539, 0.6574], ["C", "2i", 0.1809, 0.6251, 0.7848], ["C", "2i", 0.2084, 0.5639, 0.2133], ["C", "2i", 0.2803, 0.9566, 0.6184], ["C", "2i", 0.3121, 0.7735, 0.6266], ["C", "2i", 0.3413, 0.7389, 0.7467], ["C", "2i", 0.4674, 0.182, 0.1657], ["C", "2i", 0.4861, 0.2752, 0.433], ["C", "2i", 0.4934, 0.2321, 0.0617], ["H", "2i", 0.0773, 0.7403, 0.3892], ["H", "2i", 0.1128, 0.4322, 0.3468], ["H", "2i", 0.1325, 0.6421, 0.1542], ["H", "2i", 0.1274, 0.9866, 0.6557], ["H", "2i", 0.1733, 0.2929, 0.7192], ["H", "2i", 0.1862, 0.3956, 0.599], ["H", "2i", 0.1472, 0.6937, 0.5824], ["H", "2i", 0.2513, 0.978, 0.5307], ["H", "2i", 0.2723, 0.4613, 0.1663], ["H", "2i", 0.3161, 0.1941, 0.398], ["H", "2i", 0.3619, 0.6431, 0.2677], ["H", "2i", 0.4382, 0.0441, 0.6624], ["H", "2i", 0.4638, 0.4052, 0.4251], ["H", "2i", 0.4744, 0.7366, 0.4778], ["S", "2i", 0.2111, 0.0518, 0.1821], ["S", "2i", 0.2558, 0.6185, 0.9277], ["S", "2i", 0.3029, 0.1633, 0.9374]], "relaxed_in": "r²SCAN+rVV10", "starting_structure": "a measured one from the Crystallography Open Database"}, "values": {"plasma_frequency_eV": 0.72, "rms_fermi_velocity_1e5_m_per_s": 1.81, "resistivity_times_mean_free_path_1e-16_ohm_m2": 177, "lowest_plasma_frequency_eV": 0.01, "highest_plasma_frequency_eV": 1.2, "resistivity_times_mean_free_path_along_best_axis_1e-16_ohm_m2": 64.6, "resistivity_times_mean_free_path_along_worst_axis_1e-16_ohm_m2": null}, "ground_state": {"method": "r²SCAN+rVV10", "program": "dft", "energy_above_hull_meV_per_atom": 91, "magnetic_order": "none"}, "notes_on_the_results": {"notes": ["The plasma frequency is 1.20 eV at 2° from a, 0.34 at 6° from b and 0.01 normal to the ab plane, with a root mean square of 0.72. On their own k-mesh, these sums have 0.061 states per eV and atom at the Fermi level.", "The resistivity times λ is 64.6 × 10⁻¹⁶ Ω m² along a, 691 at 8° from b and over 100000 normal to the ab plane, with a harmonic mean of 177. A product of over 999 isn't given as a value, since it is only rough, and the k-mesh's noise can make it far too low.", "A plasma frequency under 0.2 eV may be mostly the k-mesh's noise.", "Its free electrons move almost only along one direction. Such a metal often opens a gap by a Peierls distortion, which needs a larger cell or less symmetry than the relaxation allows.", "The remaining notes are on the crystal's structure and ground state.", "The ground state's Fermi level lies about 1.4 eV above a gap of about 0.9 eV, with 7 electrons between them for every 55 atoms, and about 0.2 eV below a gap of about 0.6 eV, with 1 hole between them for every 55 atoms."]}, "run_times": {"this_property": ["r²SCAN+rVV10 single point with band energies, 5 runs (55 atoms, 100 k-points): from 59 s (bands at 74 k-points) to 2.5 min (bands at 320 k-points) on 16 vCPUs (Intel Xeon), summing to 7.7 min.", "BoltzTraP2, band interpolation and Boltzmann transport, 3 runs (55 atoms, 1 band): from 2 s (74 irreducible k-points) to 3 s (562 irreducible k-points) on 4 vCPUs (AMD EPYC), summing to 7 s.", "Together these used 2.1 vCPU-hours."]}}